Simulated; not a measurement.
{"formula": "MgTeO3", "space_group": "Pnma", "property": "band gap under pressure", "method": {"name": "r²SCAN, from cells of slightly less and more volume with the shape and atoms relaxed, at 0 K", "program": "dft", "known_error": "In our tests of r²SCAN on nine mostly stiff crystals without moments, the gap's dE/d ln V was on average 1.0 eV from the measured one and its dE/dP 7 meV per GPa, though a soft crystal's error per GPa can be many times that."}, "notes": ["The slopes leave out spin–orbit coupling, which can change them.", "The remaining notes are on the crystal's structure and ground state.", "The gap in r²SCAN is typically 20 to 30% too narrow, by our tests."], "caution": "Some of these results are doubtful; see the notes after them.", "structure": {"cell": {"a": 5.999, "b": 7.641, "c": 5.292}, "sites": [["Mg", "4a", 0, 0, 0], ["Te", "4c", 0.009, 0.25, 0.4871], ["O", "4c", 0.4477, 0.25, 0.6604], ["O", "8d", 0.1814, 0.5672, 0.6413]], "relaxed_in": "r²SCAN", "starting_structure": "a guess, made by putting other elements into another crystal's structure, and relaxing or resizing it with learned potentials"}, "values": {"gap_slope_with_pressure_meV_per_GPa": -7.0, "gap_slope_with_log_volume_eV": 0.66, "least_direct_gap_slope_with_log_volume_eV": 0.96, "hydrostatic_bulk_modulus_GPa": 93.4}, "ground_state": {"method": "r²SCAN", "program": "dft", "energy_above_hull_meV_per_atom": 62, "band_gap_eV": 3.91, "band_gap_with_spin_orbit_eV": 3.85, "magnetic_order": "none"}, "notes_on_the_results": {"notes": ["With 2% less and more volume (steps of 0.02 in ln V), and the shape and atoms relaxed, the pressure changes by +1.97 and −1.76 GPa, which is a bulk modulus of 93.4 GPa. Each 1% of volume changes a by 0.32%, b by 0.39% and c by 0.29%.", "The r²SCAN gap changes by −14 meV when squeezed and by +12 meV when stretched, so dE/d ln V is 0.66 eV and dE/dP is −7.0 meV per GPa.", "The least direct gap changes by −19 meV when squeezed and by +20 meV when stretched, so its dE/d ln V is 0.96 eV and its dE/dP is −10.3 meV per GPa.", "A slope of under 1 eV in the volume is within the method's error, so even its sign is unsure.", "The remaining notes are on the crystal's structure and ground state.", "Only estimates put some other structures of this formula higher, so one may still be lower. They rest partly on a stored DFT result in the DFT code's r²SCAN+rVV10, shifted by a fit to the scale of the DFT code's r²SCAN, and partly on a structure that a learned potential relaxed, and DFT didn't."]}, "run_times": {"this_property": ["r²SCAN relaxation in a fixed cell, 6 runs (20 atoms, 160 k-points): from 12 s (2 steps) to 20 s (5 steps) on 16 vCPUs (AMD EPYC), summing to 94 s.", "r²SCAN single point with band energies, 3 runs (20 atoms): from 8 s (36 k-points, bands at 45 k-points) to 9 s (54 k-points, bands at 45 k-points) on 16 vCPUs (AMD EPYC), summing to 25 s.", "Together these used 32 vCPU-minutes."]}}